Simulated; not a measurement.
{"formula": "Na2Mg(CO3)2", "space_group": "R-3", "property": "quasiparticle band gap", "method": {"name": "G₀W₀ from r²SCAN, without phonons or spin–orbit coupling", "program": "dft", "known_error": "In our tests on 11 crystals to which it gave over 7 eV, G₀W₀ from r²SCAN missed the measured band gap by 0.45 eV on average and by up to 0.9, and was too wide in all five oxides and too narrow in three of four fluorides."}, "notes": ["Excitons absorb light below this gap: by some tens of meV in a covalent semiconductor, by up to several tenths of an eV in an oxide, and by 1 to 4 eV where molecular ions or separate groups, such as NO₂⁻ or VO₄³⁻, hold them.", "The DFT code gives the quasiparticle levels, and our own scripts extrapolate them in plane waves and k-points and interpolate them onto a denser mesh of k-points.", "Coordinates of k are in the reciprocal axes of the conventional cell."], "structure": {"cell": {"a": 4.929, "c": 16.25}, "sites": [["Na", "6c", 0, 0, 0.1979], ["Mg", "3a", 0, 0, 0], ["C", "6c", 0, 0, 0.4097], ["O", "18f", 0.0432, 0.451, 0.2556]], "relaxed_in": "r²SCAN", "starting_structure": "a measured one from the Crystallography Open Database"}, "values": {"band_gap_eV": 8.82, "gap_type": "indirect, but nearly direct", "valence_top_at": "zone-boundary point k = (0.5, 0, 0.5)", "conduction_bottom_at": "Γ", "least_direct_gap_eV": 8.92, "least_direct_gap_at": "Γ", "numerical_error_eV": 0.11, "quasiparticle_weight_at_valence_top": 0.81, "quasiparticle_weight_at_conduction_bottom": 0.85, "gap_between_the_same_states_in_r²SCAN_eV": 5.28, "gap_between_the_same_states_with_bare_exchange_eV": 16.3}, "ground_state": {"method": "r²SCAN", "program": "dft", "energy_above_hull_meV_per_atom": 0, "band_gap_eV": 5.28, "magnetic_order": "none"}, "notes_on_the_results": {"notes": ["On 64 k-points, with the screening and the empty bands cut off at 100 eV, G₀W₀'s gap is an unconverged 8.38 eV. Extrapolating the mesh, from 32 and 64 points, changes that by 0.00 eV. Extrapolating the basis, by runs with harder PAW files and cutoffs of up to 260 eV on a coarser mesh, and by a remainder that is fitted to higher cutoffs in small cells, changes it by +0.44 eV. The numerical error is about ±0.11 eV, mostly from the basis.", "Leaving out phonons usually makes so wide a gap wider than the real one, but G₀W₀ itself can fall short here, and the two errors then partly cancel: against measured gaps with the phonons' narrowing removed, G₀W₀ from r²SCAN was 0.3 eV too narrow in MgO and 0.9 in LiF."]}, "run_times": {"this_property": ["G₀W₀@r²SCAN quasiparticle energies with their ground state, 6 runs (11 atoms): from 5 s (4 k-points, 314 bands, 105 eV screening cutoff) to 38 s (4×4×4 k-mesh, 295 bands, 100 eV screening cutoff) on 4 vCPUs, summing to 90 s.", "r²SCAN single point with band energies (11 atoms, 98 k-points, bands at 10 k-points): 3 s on 4 vCPUs (AMD EPYC).", "Together these used 6.2 vCPU-minutes."]}}